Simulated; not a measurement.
{"formula": "AuSc4Se3", "space_group": "P2/c", "property": "Mössbauer parameters", "of": {"nucleus": "197Au"}, "method": {"name": "r²SCAN", "program": "dft", "known_error": "Those of linear gold(I) were 11 to 38% too small, and those of square-planar gold(III) up to 1.9 mm/s off, most of all where the measured one is near zero."}, "notes": ["Spin–orbit coupling is left out, which can move the gradients at and beside Au. In our tests it moved some heavy elements' by next to nothing, and Bi's in Bi₂Se₃ by over half.", "Where the asymmetry is near 1, the signs and Vzz's axis say little.", "The line was fitted to shifts from −1.47 to +2.45 mm/s, so one outside that range may be further off."], "structure": {"cell": {"a": 6.851, "b": 7.782, "c": 6.617, "beta": 109.24}, "sites": [["Au", "2e", 0, 0.118, 0.25], ["Sc", "4g", 0.2432, 0.3672, 0.4956], ["Sc", "4g", 0.2504, 0.1265, 0.0011], ["Se", "2e", 0, 0.6215, 0.25], ["Se", "2f", 0.5, 0.3823, 0.25], ["Se", "2f", 0.5, 0.8727, 0.25]], "relaxed_in": "r²SCAN", "starting_structure": "a calculated one from the Alexandria database"}, "values": {"sites": {"Au": {"isomer_shift_mm_per_s": null, "quadrupole_splitting_mm_per_s": 2.27, "Vzz_1e21_V_per_m2": 19.0, "asymmetry": 0.9, "Vzz_axis": "along c"}}}, "ground_state": {"method": "r²SCAN", "program": "dft", "energy_above_hull_meV_per_atom": 38, "magnetic_order": "none"}, "notes_on_the_results": {"notes": ["The parameters are for atoms at rest. Velocities are for the γ ray of 77.3 keV. The splitting has the sign of eQVzz, for the ground level's tabulated quadrupole moment Q of +547 mb (Stone, IAEA, INDC(NDS)-0833, 2021).", "At Au the isomer shift comes out as +8.27 mm/s.", "By Löwdin's projections in the DFT code, Au's d orbitals hold 9.55 electrons, and dxy + dx²−y² − (dxz + dyz)/2 − dz² is −0.01, with z along the axis of Vzz. These counts move charge from anions to cations, so they compare only between sites with like neighbours, and to about 0.03 electron. A positive imbalance makes Vzz more positive, but uneven p orbitals, which aren't counted, often outweigh it.", "The isomer shift is against a source in Pt, from the density at the nucleus by a straight line that is fitted to the measured shifts of 12 sites. It misses those by nearly a fifth of their range, so the shift isn't given as a value."]}, "run_times": {"this_property": ["r²SCAN single point with electric field gradients (16 atoms, 520 k-points): 73 s on 16 vCPUs (Intel Xeon).", "r²SCAN single point with electric field gradients on a coarser k-mesh as a check (16 atoms, 300 k-points): 4.4 min on 4 vCPUs (Intel Xeon).", "r²SCAN single point (16 atoms, 300 k-points): 26 s on 16 vCPUs (AMD EPYC).", "Together these used 44 vCPU-minutes."]}}